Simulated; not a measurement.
{"material": "amorphous SiO₂/largely crystalline HfO₂ with an oxide layer of 75% Mg and 25% W", "family": "dipole layers between amorphous silica and largely crystalline hafnia", "design": {"dopant": "Mg", "codopant": "W", "share": 25}, "added_cations_1e14_per_cm2": {"Mg": 5.44, "W": 1.81}, "method": "Learned potentials made this structure. NEP89 quenched the two films, and PET-MAD relaxed them, and then, with every mass set to 25 u, melted the middle of the stack at 5000 K, held it at 3200 K for 4.5 ps, cooled it to 1400 K in 9 ps and then to 100 K, and relaxed it. r²SCAN at 500 eV (PAW, Γ point, dipole correction) then relaxed it for up to 12 steps, towards 0.12 eV/Å. Atoms tagged 0 stayed where the potentials put them, and those tagged 2 moved as one body. The undoped stacks' and crystalline oxides' values were calculated beforehand in the DFT code, with the same PAW files. A threshold shift is the vacuum step of a blank, which is the same stack with a layer of HfO₂, less this stack's.", "check_against_measurements": "This method missed its check: for six elements, differences between mean shifts were 0.32 V off, where 0.25 was allowed and predicting no change gives 0.44. That supports a large change's direction, and not its size. The other quantities are unchecked. No measured shift was compared for W.", "limits": "There is no silicon channel, gate metal or fixed charge, and the layer was put at the interface by hand. The potentials have no explicit long-range electrostatics. PET-MAD's energies favour large dipoles more than r²SCAN's do, so it probably exaggerates differences between layers. The slab's free faces can set its gap. The melt's height is fixed by an assumed volume for each oxide, which the added thickness mostly repeats.", "note": "This is one small glass. Its step scatters from glass to glass by 0.6 to 1.2 V, depending on the layer, so only the mean of many is a prediction. A state's shares are as the DFT code divides it among the atoms, and another division would give other shares.", "zero_of_the_shifts": "The blank only adds HfO₂ to HfO₂, which should shift nothing, yet its vacuum step lies 0.26 ± 0.05 V from that of the stack with no layer, for an unknown cause. So the zero of these shifts is unsure by about that much, and those from the blank were mostly more negative than the measured ones. This layer's mean shift is negative from the blank and positive from the stack with no layer, so the calculation doesn't show which way it moves a threshold.", "threshold_shift_of_all_cells_V": {"mean": -0.252, "standard_error": 0.067, "cells": 127, "mean_from_the_stack_with_no_layer": 0.016}, "r2SCAN": {"vacuum_step_hafnia_less_silica_eV": -0.564, "slab_gap_eV": 3.311, "highest_filled_state_shares": {"O": 0.95, "Si": 0.0, "Hf": 0.05, "Mg": 0.0, "W": 0.0}, "lowest_empty_state_shares": {"O": 0.39, "Si": 0.0, "Hf": 0.05, "Mg": 0.01, "W": 0.54}, "threshold_shift_V": -0.491, "largest_force_left_eV_per_angstrom": 0.119, "dopants": {"Mg": {"effective_coordination_number": 4.29, "oxygen_bond_angstrom": 2.002, "share_of_its_oxygens_on_Si": 0.21, "share_of_its_oxygens_on_Hf": 0.67}, "W": {"effective_coordination_number": 4.21, "oxygen_bond_angstrom": 1.808, "share_of_its_oxygens_on_Si": 0.0, "share_of_its_oxygens_on_Hf": 0.67}}, "Si_O_Si_bridges": 47, "oxygens_on_one_Si": 3, "O_O_bonds": 0}, "structure_from_the_learned_potentials": {"cell_angstrom": [10.5, 10.5, 29.0], "elements": "O Si O O O Si Si Si Si O O Si O O Si O O Si O O O Si O O O O O Si Si Si O O O O O Si O Si O Si O O O Si Si O O O Si Si O O Si O Si O O O O O O Si O O Si O O O O O O Si Hf O O Hf O Hf O Hf O O Hf O Hf O O O O O Hf Hf Hf O O Hf O O O Hf O Hf O Hf O O O O Hf Hf Hf Hf O Hf O O O Hf O O O O O Hf O Hf O O O O Hf O O O O Hf O O O O O Hf O O Mg Mg O O O O O Mg Mg O Mg Mg O W O O O O O W", "tags": "00010110100001111010110111100011010001011100000110011110100001100101011122221121112222111111222122112222111122111222211221212211111221112122221111111111111111111111", "positions_angstrom": [[9.705, 2.914, 5.505], [5.353, 4.503, 6.916], [2.316, 9.972, 6.03], [6.023, 3.543, 10.799], [0.91, 6.389, 7.845], [9.06, 6.388, 12.218], [4.702, 10.057, 11.982], [0.956, 6.766, 6.246], [2.356, 8.516, 11.125], [6.154, 0.969, 8.111], [7.594, 1.298, 5.943], [10.492, 2.656, 8.655], [0.578, 3.699, 7.56], [7.452, 8.678, 10.42], [4.736, 2.552, 11.082], [1.726, 7.364, 10.216], [2.211, 9.947, 10.345], [9.18, 1.547, 6.282], [5.164, 10.167, 10.387], [6.654, 5.392, 6.536], [0.943, 3.937, 12.067], [1.812, 9.806, 13.548], [1.204, 1.643, 9.033], [7.201, 1.334, 18.173], [7.835, 7.431, 12.624], [6.069, 9.426, 12.666], [8.935, 4.732, 12.148], [7.882, 5.614, 7.542], [3.874, 9.891, 6.566], [2.011, 6.292, 9.031], [10.144, 6.665, 13.386], [6.509, 6.176, 10.262], [5.508, 2.968, 6.399], [2.726, 5.698, 12.392], [10.183, 0.298, 5.932], [0.75, 9.684, 6.495], [4.953, 0.424, 5.864], [7.768, 7.195, 9.838], [9.308, 1.839, 7.88], [2.341, 4.519, 11.384], [10.244, 0.117, 10.526], [3.443, 3.367, 11.569], [0.666, 5.363, 5.423], [6.073, 1.426, 6.546], [3.725, 6.947, 6.729], [9.153, 5.271, 6.697], [5.13, 4.514, 8.537], [2.129, 4.878, 9.811], [9.908, 3.537, 11.597], [10.303, 4.247, 6.238], [4.221, 5.457, 6.271], [9.946, 3.398, 9.983], [0.993, 0.086, 9.471], [8.648, 10.023, 12.46], [6.314, 4.657, 9.656], [3.804, 10.355, 8.13], [9.46, 2.091, 12.188], [2.442, 7.147, 5.793], [4.506, 8.368, 6.491], [0.769, 9.697, 8.128], [0.193, 8.203, 6.029], [7.499, 8.937, 12.049], [3.928, 8.425, 11.618], [7.91, 7.113, 8.192], [4.909, 0.551, 9.08], [1.541, 8.562, 12.525], [7.689, 4.542, 8.763], [4.315, 1.936, 9.657], [3.37, 6.848, 8.325], [3.382, 10.339, 13.176], [9.163, 6.728, 10.6], [9.888, 0.512, 12.071], [0.874, 6.56, 23.138], [0.866, 2.558, 21.57], [0.874, 5.083, 21.754], [4.372, 1.306, 23.151], [1.916, 1.427, 18.015], [3.721, 6.583, 16.268], [2.624, 5.41, 23.571], [2.284, 10.113, 16.907], [2.975, 4.753, 17.099], [1.513, 9.272, 15.058], [6.122, 3.97, 22.044], [6.124, 0.158, 23.577], [0.87, 1.303, 23.15], [7.87, 10.337, 21.756], [6.032, 8.93, 19.881], [9.532, 9.036, 19.884], [0.693, 3.746, 17.861], [9.572, 1.32, 19.039], [2.181, 2.936, 16.289], [4.314, 8.218, 19.113], [7.872, 6.559, 23.141], [4.369, 7.807, 21.563], [0.872, 10.338, 21.749], [0.725, 2.39, 19.354], [2.621, 2.6, 23.525], [7.867, 2.56, 21.565], [4.625, 7.017, 14.625], [0.02, 7.212, 15.271], [6.125, 7.849, 23.518], [7.871, 1.308, 23.149], [4.373, 10.334, 21.762], [2.622, 3.968, 22.049], [5.65, 5.178, 13.065], [1.854, 6.413, 15.273], [0.497, 6.517, 18.782], [7.646, 3.951, 14.783], [6.122, 9.221, 22.046], [9.621, 9.224, 22.035], [7.29, 7.764, 16.758], [9.284, 3.571, 15.954], [2.6, 9.159, 19.873], [4.373, 6.554, 23.146], [2.616, 7.852, 23.516], [9.614, 2.604, 23.527], [7.868, 7.809, 21.556], [0.803, 8.395, 19.327], [2.543, 3.646, 19.887], [9.623, 5.414, 23.568], [4.371, 5.083, 21.755], [9.718, 5.668, 16.199], [9.622, 7.855, 23.506], [2.065, 5.243, 18.761], [4.369, 2.556, 21.565], [2.621, 9.22, 22.041], [2.748, 1.057, 15.614], [2.726, 8.106, 17.377], [9.319, 1.513, 16.185], [7.079, 9.754, 17.092], [7.938, 2.84, 19.37], [9.623, 0.16, 23.566], [6.122, 5.408, 23.569], [7.34, 6.686, 15.067], [3.504, 6.404, 19.318], [9.061, 0.069, 17.404], [2.618, 0.158, 23.569], [6.222, 3.687, 19.911], [7.872, 5.087, 21.753], [0.874, 7.809, 21.552], [6.119, 2.6, 23.52], [9.62, 3.972, 22.05], [3.223, 3.429, 14.663], [9.199, 8.583, 16.204], [1.857, 4.784, 14.035], [4.44, 3.019, 19.624], [5.29, 4.939, 16.071], [8.039, 6.91, 18.311], [5.325, 7.472, 17.397], [8.327, 3.872, 17.692], [0.678, 0.391, 13.067], [4.012, 1.661, 14.158], [7.788, 8.144, 19.722], [4.717, 2.161, 17.903], [4.349, 6.732, 12.75], [9.392, 5.465, 18.246], [0.479, 9.704, 17.77], [5.652, 0.792, 17.23], [4.345, 10.058, 17.674], [9.659, 3.857, 19.95], [5.583, 1.154, 15.52], [4.961, 1.376, 12.224], [0.638, 3.526, 15.151], [6.338, 5.233, 14.692]]}, "structure_after_r2SCAN": {"cell_angstrom": [10.5, 10.5, 29.0], "elements": "O Si O O O Si Si Si Si O O Si O O Si O O Si O O O Si O O O O O Si Si Si O O O O O Si O Si O Si O O O Si Si O O O Si Si O O Si O Si O O O O O O Si O O Si O O O O O O Si Hf O O Hf O Hf O Hf O O Hf O Hf O O O O O Hf Hf Hf O O Hf O O O Hf O Hf O Hf O O O O Hf Hf Hf Hf O Hf O O O Hf O O O O O Hf O Hf O O O O Hf O O O O Hf O O O O O Hf O O Mg Mg O O O O O Mg Mg O Mg Mg O W O O O O O W", "tags": "00010110100001111010110111100011010001011100000110011110100001100101011122221121112222111111222122112222111122111222211221212211111221112122221111111111111111111111", "positions_angstrom": [[9.705, 2.914, 5.505], [5.353, 4.503, 6.916], [2.316, 9.972, 6.03], [6.037, 3.524, 10.774], [0.91, 6.389, 7.845], [9.065, 6.402, 12.169], [4.696, 10.05, 11.96], [0.956, 6.766, 6.246], [2.351, 8.525, 11.095], [6.154, 0.969, 8.111], [7.594, 1.298, 5.943], [10.492, 2.656, 8.655], [0.578, 3.699, 7.56], [7.441, 8.695, 10.394], [4.74, 2.551, 11.055], [1.714, 7.366, 10.2], [2.214, 9.958, 10.32], [9.18, 1.547, 6.282], [5.171, 10.159, 10.371], [6.654, 5.392, 6.536], [0.937, 3.931, 12.008], [1.793, 9.84, 13.487], [1.204, 1.643, 9.033], [7.13, 1.368, 18.032], [7.84, 7.444, 12.575], [6.064, 9.425, 12.647], [8.932, 4.748, 12.11], [7.882, 5.614, 7.542], [3.874, 9.891, 6.566], [2.011, 6.292, 9.031], [10.177, 6.692, 13.294], [6.498, 6.183, 10.25], [5.508, 2.968, 6.399], [2.718, 5.71, 12.312], [10.183, 0.298, 5.932], [0.75, 9.684, 6.495], [4.953, 0.424, 5.864], [7.755, 7.207, 9.827], [9.308, 1.839, 7.88], [2.339, 4.503, 11.342], [10.222, 0.116, 10.497], [3.445, 3.36, 11.534], [0.666, 5.363, 5.423], [6.073, 1.426, 6.546], [3.725, 6.947, 6.729], [9.153, 5.271, 6.697], [5.13, 4.514, 8.537], [2.137, 4.864, 9.77], [9.895, 3.547, 11.566], [10.303, 4.247, 6.238], [4.221, 5.457, 6.271], [9.929, 3.417, 9.954], [0.986, 0.088, 9.466], [8.638, 10.038, 12.437], [6.317, 4.657, 9.653], [3.804, 10.355, 8.13], [9.43, 2.105, 12.142], [2.442, 7.147, 5.793], [4.506, 8.368, 6.491], [0.769, 9.697, 8.128], [0.193, 8.203, 6.029], [7.494, 8.952, 12.022], [3.922, 8.422, 11.576], [7.91, 7.113, 8.192], [4.909, 0.551, 9.08], [1.515, 8.592, 12.472], [7.689, 4.542, 8.763], [4.303, 1.932, 9.638], [3.37, 6.848, 8.325], [3.369, 10.339, 13.108], [9.161, 6.737, 10.555], [9.868, 0.531, 12.036], [0.785, 6.661, 22.926], [0.776, 2.659, 21.358], [0.785, 5.184, 21.542], [4.283, 1.407, 22.938], [1.867, 1.495, 17.872], [3.716, 6.605, 16.163], [2.534, 5.511, 23.358], [2.236, 10.172, 16.792], [2.921, 4.777, 16.951], [1.463, 9.285, 14.974], [6.032, 4.07, 21.832], [6.035, 0.259, 23.364], [0.781, 1.404, 22.937], [7.781, 10.438, 21.543], [5.949, 9.04, 19.68], [9.441, 9.123, 19.664], [0.6, 3.779, 17.642], [9.495, 1.388, 18.886], [2.135, 2.963, 16.142], [4.234, 8.29, 18.954], [7.783, 6.66, 22.928], [4.279, 7.908, 21.35], [0.783, 10.439, 21.536], [0.631, 2.458, 19.179], [2.532, 2.701, 23.312], [7.778, 2.661, 21.352], [4.624, 7.032, 14.529], [0.012, 7.271, 15.18], [6.035, 7.95, 23.306], [7.782, 1.409, 22.936], [4.284, 10.435, 21.549], [2.533, 4.069, 21.836], [5.607, 5.158, 12.968], [1.84, 6.467, 15.175], [0.396, 6.596, 18.576], [7.625, 3.936, 14.659], [6.032, 9.322, 21.834], [9.532, 9.325, 21.822], [7.215, 7.827, 16.568], [9.277, 3.61, 15.834], [2.512, 9.263, 19.662], [4.283, 6.655, 22.933], [2.526, 7.953, 23.303], [9.525, 2.705, 23.314], [7.778, 7.91, 21.343], [0.718, 8.452, 19.149], [2.446, 3.73, 19.69], [9.534, 5.516, 23.356], [4.282, 5.184, 21.543], [9.698, 5.711, 16.051], [9.533, 7.956, 23.293], [1.952, 5.3, 18.561], [4.279, 2.657, 21.353], [2.531, 9.321, 21.828], [2.673, 1.078, 15.448], [2.683, 8.17, 17.219], [9.299, 1.559, 16.065], [7.012, 9.816, 16.893], [7.841, 2.913, 19.176], [9.534, 0.261, 23.354], [6.033, 5.509, 23.356], [7.315, 6.665, 14.938], [3.381, 6.472, 19.108], [8.997, 0.115, 17.266], [2.528, 0.259, 23.357], [6.134, 3.779, 19.701], [7.782, 5.188, 21.54], [0.785, 7.91, 21.339], [6.03, 2.702, 23.307], [9.531, 4.072, 21.837], [3.203, 3.471, 14.546], [9.14, 8.618, 16.055], [1.825, 4.85, 13.956], [4.351, 3.115, 19.399], [5.275, 4.952, 15.983], [7.946, 6.981, 18.121], [5.269, 7.534, 17.263], [8.237, 3.94, 17.511], [0.673, 0.434, 13.007], [3.983, 1.707, 14.059], [7.694, 8.236, 19.513], [4.656, 2.21, 17.705], [4.352, 6.718, 12.668], [9.282, 5.538, 18.085], [0.416, 9.767, 17.6], [5.599, 0.84, 17.048], [4.3, 10.108, 17.502], [9.58, 3.951, 19.738], [5.547, 1.206, 15.337], [4.961, 1.372, 12.184], [0.611, 3.562, 14.98], [6.317, 5.209, 14.59]]}, "run_times": ["melt and quench of 2 cells with the learned potential PET-MAD, 64 runs (164 atoms): 1,999 to 5,488 s each on 4 vCPUs (AMD EPYC, Intel Xeon).", "r²SCAN relaxation, 128 runs (164 atoms): 104 to 896 s each on 16 vCPUs (AMD EPYC, Intel Xeon).", "HSE06 single point, 4 runs (164 atoms): 408 to 715 s each on 16 vCPUs (AMD EPYC, Intel Xeon)."]}